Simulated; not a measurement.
{"formula": "Nb3V", "space_group": "Fm-3m", "property": "relaxed structure and formation energy", "method": {"name": "r²SCAN", "program": "dft", "known_error": "On magnetic metals in our tests, it missed measured formation enthalpies by 0.08 eV per atom and volumes by 2% on average. Its competing phases and elements may have used any of our builds. Put on one zero, their energies agreed within 0.13 meV per atom in nine of ten, but about one magnetic run in fifty ended in another state."}, "notes": ["A learned potential took the relaxation's first steps, and DFT finished it. No distortion of lower symmetry was looked for, except any that an order of spins or orbitals brings, so the crystal may be unstable against one.", "The hull is built from a list of measured and predicted phases of these elements, in the same method. Most of those were relaxed by a learned potential and then loosely by DFT, which in a few left the potential's cell as it was.", "In our tests the cohesive energies of 22 transition metals missed by 0.4 eV per atom on average, and a compound carries its elements' errors in proportion.", "The states at the Fermi level are averaged over about 0.1 eV.", "A label such as Nb1 counts that element's sites, in the structure's order.", "The formation energy is relative to bcc Nb and bcc V.", "r²SCAN can give a metal moments that are too large, or that the real one lacks, and can choose the wrong order."], "caution": "Some of these results are doubtful; see the notes after them.", "structure": {"cell": {"a": 6.506}, "sites": [["Nb", "4a", 0, 0, 0], ["Nb", "8c", 0.25, 0.25, 0.25], ["V", "4b", 0.5, 0.5, 0.5]], "relaxed_in": "r²SCAN", "before_relaxation": {"source": "a calculated one from the Open Quantum Materials Database", "space_group": "Fm-3m", "cell": {"a": 6.487}, "sites": [["Nb", "4a", 0, 0, 0], ["Nb", "8c", 0.25, 0.25, 0.25], ["V", "4b", 0.5, 0.5, 0.5]]}}, "values": {"formation_energy_eV_per_atom": 0.033, "energy_above_hull_meV_per_atom": 57, "cohesive_energy_eV_per_atom": 5.96, "band_gap_eV": 0.0, "states_at_fermi_level_per_eV_per_atom": 0.9, "unenhanced_sommerfeld_coefficient_mJ_per_K2_per_mol_of_atoms": 2.12, "density_g_per_cm3": 7.95, "volume_Å3_per_atom": 17.21, "magnetic_order": "antiferromagnetic", "kind_of_order_is_decided_in_this_method": true, "net_moment_μB_per_formula_unit": 0.0, "dimensions_of_bonding": 3, "is_polar": false, "nearest_neighbours_Å": {"Nb–Nb": 2.82, "Nb–V": 2.82}, "neighbours": {"Nb1": "8 Nb at 2.82 Å and 6 V at 3.25 Å", "Nb2": "4 V at 2.82 Å and 10 Nb (4 at 2.82 and 6 at 3.25 Å)", "V": "14 Nb (8 at 2.82 and 6 at 3.25 Å)"}, "lowest_mixture_of_other_formulas": [{"formula": "Nb", "share_of_atoms": 0.625}, {"formula": "NbV2", "space_group": "P6_3/mmc", "share_of_atoms": 0.375, "formation_energy_eV_per_atom": -0.063, "structure_is_by_analogy": true}], "energy_above_that_mixture_meV_per_atom": 57}, "measured": ["Measured on Nb0.75V0.25 (alloy, Im-3m): Sommerfeld coefficient 7.65 mJ/(K²·mol of atoms)."], "notes_on_the_results": {"notes": ["Another structure of this formula, one from Alexandria in space group Cmcm, lies 3 meV per atom above the crystal, which counts as a tie, and has nearly the same volume.", "In its magnetic order, a distortion strains the crystal by up to 1.1%, which is averaged out in the structure that is given."]}, "run_times": {"relaxation_and_ground_state": ["The learned potential PET-OMat, first guess at the structure, which DFT may not use (4 atoms): 9 s on 4 vCPUs (AMD EPYC).", "r²SCAN single point, 7 runs: from 5 s (4 atoms, 8×8×8 k-mesh, light settings) to 23 s (8 atoms, 256 k-points, spin-polarised, light settings) on 4 vCPUs (AMD EPYC), summing to 90 s.", "r²SCAN single point (8 atoms, 864 k-points, spin-polarised): 14 s on 16 vCPUs (AMD EPYC).", "r²SCAN relaxation (4 atoms, 8×8×8 k-mesh, spin-polarised, 5 steps): 8 s on 4 vCPUs (AMD EPYC).", "r²SCAN relaxation, 2 runs (spin-polarised, 5 steps): 11 s (4 atoms, 15×15×15 k-mesh) and 11 s (8 atoms, 256 k-points) on 16 vCPUs (AMD EPYC).", "r²SCAN single point with band energies (8 atoms, 864 k-points, bands at 154 k-points, spin-polarised): 20 s on 16 vCPUs (AMD EPYC).", "Together these used 22 vCPU-minutes."]}}